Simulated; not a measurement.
{"step": "chain-C6* → CCCC* + C2*", "abbreviations": {"chain-C6": "a chain of bare carbon atoms, C6"}, "face": "Ru(0001)", "about": "Part of a survey of atoms and small clusters of C, B, Si and P, some with N or O, which a precursor or co-reactant might leave in the thermal atomic layer deposition of Ru on itself. The slab was cut from the crystal at rev-vdW-DF2's lattice (a = 2.711, c = 4.276 Å), and is 6.4 Å thick, with its lowest 50% of atoms held. In rev-vdW-DF2's tests of this slab with Cl, CO and an adatom, a finer k-mesh than the energies' moved an energy of adsorption by up to 0.01 eV (0.5%), a wider cell (where the site was the same) by 0.01 eV (0.6%), and more held layers by 0.07 eV (3.3%), where the percentages are of those energies' mean size.", "method": "Plane-wave PAW DFT in our DFT code. rev-vdW-DF2 made the structures and vibrations, from starts that learned potentials proposed, and r²SCAN+rVV10, optB88-vdW and RPBE are single points on those structures. optB88-vdW is close kin to rev-vdW-DF2, so their agreement shows little, and RPBE has no dispersion, so it binds large fragments too weakly. A star marks what is adsorbed. Each fragment is alone in its cell on a clean face, where a film that grows is crowded and rough. Energies are electronic, with no zero-point energy unless they say so. The slab is Ru64, with its lowest 32 atoms held, in a cell of 1.02 nm² by 22.5 Å, with a dipole correction. Its k-mesh is 2×2 shifted for structures and 3×3 shifted for energies, which are extrapolated from a Gaussian smearing of 0.2 eV. Each energy had a search for lower electronic states. rev-vdW-DF2's also tested for a magnet, and the other methods have spin only where it found one. Wavenumbers are with the slab held still, so by the reduced mass the stretch of a bond to one of its atoms is too low, by up to about half where that atom is much the lighter. Reactants and products are each at their lowest found, and apart, from runs that aren't among those timed here. Atoms count as bonded within 1.22 times the sum of their covalent radii plus 0.1 Å, and hollows of different stacking aren't told apart.", "search": "The learned potential PET-MAD began 18 scans and 40 guesses with the bonds half made, and refined the lowest, which it also tried at 24 other places. Another learned potential climbed from 32 copies of the lowest tops. DFT tried 3 of the lowest paths, and a lower one may exist. Moves between sites and conformers are taken to be faster than the step. One calculator jumped between all these structures, which is the likely cause of any warning on its trajectory's energy.", "known_errors": ["Against 15 barriers of small molecules on Ru, Rh, Ir and NiAl, derived from measurements (three are those of functionals that match molecular beams, one of them RPBE), the mean absolute error was 0.41 eV (46% of the mean size) in rev-vdW-DF2, 0.50 (55%) in r²SCAN+rVV10, 0.35 (39%) in optB88-vdW and 0.16 (18%) in RPBE. On average rev-vdW-DF2 put the 7 from the gas 0.56 eV (77%) too low, the 5 splittings on the surface 0.29 eV (31%) too low and the 3 recombinations 0.28 eV (22%) too high. In rev-vdW-DF2, 29 differences between them of over 0.2 eV (0.87 on average) were 58% off, and 86% had the right sign. So rev-vdW-DF2 missed our pass mark (0.2 eV and 25%, with differences under 50% off and 85% right in sign). RPBE met it. Trends between faces are barely tested. No measured case had a halogen, a precursor or a large ligand, or was on Mo or a silicide.", "No measured case had B, Si, P, a bare cluster or a C–C scission, and the error in an energy of formation grows with each atom.", "A random 162 steps were searched again on PET-MAD alone, about three times as hard and from another seed. In rev-vdW-DF2 its top was over 0.1 eV lower (about 14% of a typical barrier) in 24, and that much higher in 11. Only 10 of the lower ones were converged saddles that lead to the products, and those were at most 0.5 eV lower.", "As a test of the program alone, VASP made r²SCAN+rVV10 single points on the same structures for 1099 steps of smaller fragments without spin. Its barriers differed from our DFT code's by a mean 0.004 eV (0.6% of their mean size), and by at most 0.03."], "outcome": "The top is a saddle that was converged on DFT's forces, with a negative curvature along its mode. DFT relaxations from its two sides gave the structures before and after it. Those could stop at 0.05 eV/Å, so either may be a shelf and no true minimum.", "top_above_the_reactants_eV": {"rev-vdW-DF2": 1.32, "r²SCAN+rVV10": 1.38, "optB88-vdW": 1.36, "RPBE": 1.33, "range": "0.06 eV, 4% of their mean size (0.06 eV without RPBE)"}, "reaction_energy_eV": {"rev-vdW-DF2": 0.01, "r²SCAN+rVV10": -0.05, "optB88-vdW": 0.04, "RPBE": -0.03, "range": "0.09 eV, of values near zero (0.09 eV without RPBE)", "signs": "differ"}, "rates": {"about": "By transition-state theory, at kT/h over the highest in free energy of the top and the two sides, with no tunnelling, diffusion or count of equivalent paths. Where two fragments meet, a constant is per site, and is to be multiplied by both coverages. The adsorbate's atoms vibrate harmonically on a rigid slab, with imaginary modes and those under 50 cm⁻¹ raised to that, which understates the entropy of what is loosely bound.", "°C": [200, 300, 400], "forward": {"rev-vdW-DF2_zero_point_change_to_the_top_eV": -0.05, "rev-vdW-DF2_prefactor_over_the_top_at_300_°C_per_s": "2.1e+12", "log10_rate_constant_per_s": {"rev-vdW-DF2": [-1.2, 1.1, 2.8], "r²SCAN+rVV10": [-1.8, 0.6, 2.4], "optB88-vdW": [-1.7, 0.8, 2.5], "RPBE": [-1.3, 1.1, 2.7], "range": [0.6, 0.5, 0.4], "range_without_RPBE": [0.6, 0.5, 0.4]}}, "backward": {"rev-vdW-DF2_zero_point_change_to_the_top_eV": -0.01, "rev-vdW-DF2_prefactor_over_the_top_at_300_°C_per_s": "7.1e+12", "log10_rate_constant_per_s": {"rev-vdW-DF2": [-1.0, 1.5, 3.2], "r²SCAN+rVV10": [-2.3, 0.4, 2.3], "optB88-vdW": [-1.1, 1.4, 3.1], "RPBE": [-1.5, 1.0, 2.8], "range": [1.3, 1.1, 0.9], "range_without_RPBE": [1.3, 1.1, 0.9]}}}, "in_rev-vdW-DF2": {"apart": {"chain-C6*": "C to 3 Ru (×2); C to 2 Ru (×4)", "C2*": "C to 3 Ru (×2)", "CCCC*": "C to 3 Ru (×2); C to 2 Ru (×2)"}, "along_the_path": {"before": {"eV_against_the_top_on_the_structures_mesh": -0.46, "parting_C2–C3_Å": 1.49, "bonded": "C to 3 Ru (×3); C to 2 Ru (×3)"}, "top": {"eV_against_the_top_on_the_structures_mesh": 0.0, "parting_C2–C3_Å": 2.02, "bonded": "C to 3 Ru (×3); C to 2 Ru (×3)"}, "after": {"eV_against_the_top_on_the_structures_mesh": -0.62, "parting_C2–C3_Å": 3.08, "bonded": "C to 3 Ru (×4); C to 2 Ru (×2)"}}, "at_the_top": {"bonds_to_the_slab_Å": {"C1–Ru(s)": [2.04, 2.08, 2.18], "C2–Ru(s)": [2.13, 2.13, 2.17], "C3–Ru(s)": [2.01, 2.2], "C4–Ru(s)": [2.17, 2.2], "C5–Ru(s)": [2.23, 2.35], "C6–Ru(s)": [1.94, 2.12, 2.29]}, "own_bonds_Å": {"C1–C2": 1.38, "C3–C4": 1.37, "C4–C5": 1.36, "C5–C6": 1.34}, "bader_charge_e": -1.87, "bader_charges_e": {"C1": -0.44, "C2": -0.41, "C3": -0.19, "C4": -0.28, "C5": -0.21, "C6": -0.35}, "work_function_eV": {"clean": 5.3, "with_it": 5.39}, "d_band_centre_of_the_bonded_atoms_when_clean_eV": -1.46, "largest_move_of_a_slab_atom_Å": 0.14, "wavenumbers_cm-1": "366i 134 201 293 309 320 363 392 408 417 438 477 497 529 874 1203 1381 1640", "structure_Å": "C1 0.00 0.00 1.41; C2 0.12 1.38 1.44; C3 2.01 2.07 1.63; C4 2.79 0.95 1.76; C5 3.33 -0.29 1.87; C6 4.30 -1.10 1.41; Ru(s) -1.40 0.70 0.04; Ru(s) 0.05 -1.58 0.12; Ru(s) 1.51 0.69 -0.01; Ru(s) 0.05 3.06 0.13; Ru(s) 2.75 3.14 0.10; Ru(s) 4.17 0.75 0.09; Ru(s) 2.76 -1.71 0.09; Ru(s) 5.57 -1.68 0.06"}}, "run_times": ["a search for a fragment's poses with the learned potential PET-MAD (70 atoms): 599 s on 16 vCPUs (Intel Xeon).", "a search for a step's saddles with the learned potential PET-MAD (70 atoms): 362 s on 16 vCPUs (Intel Xeon).", "rev-vdW-DF2 search for a saddle and its ends in our DFT code, with the learned potential PET-MAD choosing the steps, 2 runs (70 atoms): 283 to 509 s each on 16 vCPUs (AMD EPYC).", "rev-vdW-DF2 relaxation of a slab in our DFT code (64 atoms): 29 s on 16 vCPUs (AMD EPYC).", "rev-vdW-DF2 single point on a slab in our DFT code, with a search for lower electronic states, 3 runs (64 to 70 atoms): 16 to 577 s each on 16 vCPUs (AMD EPYC, Intel Xeon).", "r²SCAN+rVV10 single point on a slab in our DFT code, with a search for lower electronic states, 2 runs (64 to 70 atoms): 130 to 232 s each on 16 vCPUs (AMD EPYC, Intel Xeon).", "optB88-vdW single point on a slab in our DFT code, with a search for lower electronic states, 2 runs (64 to 70 atoms): 32 to 140 s each on 16 vCPUs (AMD EPYC, Intel Xeon).", "RPBE single point on a slab in our DFT code, with a search for lower electronic states, 2 runs (64 to 70 atoms): 24 to 79 s each on 16 vCPUs (AMD EPYC, Intel Xeon).", "searches for saddles and their ends with a learned potential, and not DFT (70 atoms): 17 s on one shared H100.", "rev-vdW-DF2 force constants of an adsorbate by finite differences in our DFT code (70 atoms): 781 s on 16 vCPUs (Intel Xeon)."]}